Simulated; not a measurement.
{"formula": "NaPr(SeO4)2", "space_group": "P-1", "property": "relaxed structure and formation energy", "method": {"name": "r²SCAN", "program": "our DFT code", "known_error": "On compounds of trivalent lanthanides with 4f in the core in our tests, it missed measured volumes by 1.5% and five formation enthalpies by 0.1 eV per atom on average. Its competing phases and elements may have used any of our builds. Put on one zero, their energies agreed within 0.13 meV per atom in nine of ten, but about one magnetic run in fifty ended in another state."}, "notes": ["A learned potential took the relaxation's first steps, and DFT finished it. No distortion of lower symmetry was looked for, except any that an order of spins or orbitals brings, so the crystal may be unstable against one.", "The hull is built from a list of measured and predicted phases of these elements, in the same method. Most of those were relaxed by a learned potential and then loosely by DFT, which in a few left the potential's cell as it was.", "A label such as Se1 counts that element's sites, in the structure's order.", "The formation energy is relative to bcc Na, double hcp Pr, trigonal Se and O₂ molecules.", "Our list of phases has no other structure of this formula, so none was compared.", "Pr is calculated as trivalent, with its 4f electrons held in the core, so their moment and levels are left out. Its PAW file is pslibrary's, regenerated with an added f projector that was set by agreement with VASP.", "Holding 4f in the core leaves false steps in formation energy from one lanthanide to the next. In our tests against measurement, and relative to La₂O₃, the sesquioxides in plain r²SCAN are bound too weakly by 0.4 eV for each Pr, 0.25 for Nd and 0.1 for Sm, and too strongly by up to 0.1 for Tb to Er and 0.2 for Tm. Gd's and Lu's, with 4f in the valence, are 0.15 and 0.2 too weak on that scale. The steps are smaller in alloys. The energy above the hull mostly cancels these steps. A frozen 4f shell overstates the lanthanides' contraction. In our r²SCAN tests against measured cells, insulators' volumes were typically 2% too large with Pr or Nd and 1 to 2% too small with Dy to Tm, against 0.5% too large with Y, La or Lu. Pr's filled 4f level can really lie above the anions' bands, and narrow the gap greatly. Pr₂O₃'s measured optical gap is 3.9 eV (quoted by Boust et al., arXiv:2110.00400), while in our test HSE06 gave 5.3 with Pr's 4f shell frozen.", "The gap in r²SCAN is usually too narrow, unless a real 4f level lies inside it."], "values": {"formation_energy_eV_per_atom": -1.661, "energy_above_hull_meV_per_atom": 0, "band_gap_eV": 4.48, "gap_is_direct": false, "least_direct_gap_eV": 4.55, "density_g_per_cm3": 4.37, "volume_Å3_per_atom": 14.26, "magnetic_order_without_4f_moments": "none", "dimensions_of_bonding": 3, "is_polar": false, "nearest_neighbours_Å": {"Se–O": 1.63, "Pr–O": 2.4, "Na–O": 2.41}, "neighbours": {"Na": "7 O at 2.41 to 2.84 Å [1 more O at 3.22 Å]", "Pr": "9 O at 2.40 to 2.77 Å", "Se1 and Se2": "4 O at 1.63 to 1.66 Å [SeO₄ tetrahedron, angles 102 to 117°]", "O1, O2, O3 and O5": "1 Se at 1.64 to 1.65 Å, 1 Na at 2.41 to 2.54 Å and 1 Pr at 2.54 to 2.77 Å", "O4 and O8": "1 Se at 1.63 to 1.65 Å, 1 Pr at 2.40 to 2.51 Å and 1 Na at 2.82 to 2.84 Å", "O6": "1 Se at 1.66 Å and 2 Pr at 2.54 and 2.61 Å", "O7": "1 Se at 1.64 Å, 1 Pr at 2.44 Å and 1 Na at 2.52 Å"}, "lowest_mixture_of_other_formulas": [{"formula": "Pr2(SeO4)3", "space_group": "R-3c", "share_of_atoms": 0.708, "formation_energy_eV_per_atom": -1.663, "structure_is_by_analogy": true}, {"formula": "Na2SeO4", "space_group": "Fddd", "share_of_atoms": 0.292, "formation_energy_eV_per_atom": -1.49, "structure_is_from": "the Materials Project"}], "energy_above_that_mixture_meV_per_atom": -48}, "structure": {"cell": {"a": 6.611, "b": 7.158, "c": 7.382, "alpha": 80.85, "beta": 82.91, "gamma": 89.58}, "sites": [["Na", "2i", 0.0723, 0.1915, 0.2171], ["Pr", "2i", 0.3566, 0.694, 0.3009], ["Se", "2i", 0.1339, 0.3146, 0.7162], ["Se", "2i", 0.4274, 0.7856, 0.7883], ["O", "2i", 0.0058, 0.8534, 0.3381], ["O", "2i", 0.0327, 0.5161, 0.2613], ["O", "2i", 0.2575, 0.2443, 0.8932], ["O", "2i", 0.2725, 0.7972, 0.9784], ["O", "2i", 0.2859, 0.7865, 0.6201], ["O", "2i", 0.3213, 0.3871, 0.5481], ["O", "2i", 0.4096, 0.0356, 0.2593], ["O", "2i", 0.4358, 0.4052, 0.1812]], "relaxed_in": "r²SCAN", "before_relaxation": {"source": "a calculated one from the Materials Project", "space_group": "P-1", "cell": {"a": 6.714, "b": 7.243, "c": 7.478, "alpha": 80.82, "beta": 83.05, "gamma": 89.78}, "sites": [["Na", "2i", 0.0678, 0.1897, 0.2243], ["Pr", "2i", 0.3563, 0.6936, 0.302], ["Se", "2i", 0.1332, 0.3144, 0.7155], ["Se", "2i", 0.4316, 0.7851, 0.7886], ["O", "2i", 0.0084, 0.8515, 0.3438], ["O", "2i", 0.0345, 0.5167, 0.2616], ["O", "2i", 0.2551, 0.24, 0.8934], ["O", "2i", 0.2785, 0.7949, 0.9806], ["O", "2i", 0.2881, 0.7876, 0.6203], ["O", "2i", 0.3235, 0.3883, 0.5491], ["O", "2i", 0.4051, 0.0345, 0.2591], ["O", "2i", 0.4317, 0.4069, 0.1829]]}}, "notes_on_the_results": {"notes": ["Through its 7 O, Na shares edges with 2 Pr and 2 Se, and corners with 3 Pr and 3 Se. Through its 9 O, Pr shares edges with 2 Na, 1 Pr and 2 Se, and corners with 3 Na and 5 Se. Through its 4 O, Se1 shares edges with 2 Pr, and corners with 3 Na and 1 Pr. Through its 4 O, Se2 shares edges with 2 Na, and corners with 4 Pr.", "The relaxed crystal is itself among the listed phases, one from the Materials Project, and the Materials Project or the COD lists a sample in its space group.", "No moments survive from a start with parallel spins.", "The band gap is indirect, from the zone-boundary point k = (0.5, −0.5, 0) to Γ. The least direct gap lies at Γ. Here k is in the reciprocal axes of the conventional cell."]}, "run_times": {"relaxation_and_ground_state": ["The learned potential PET-OMat, first guess at the structure, which DFT may not use (24 atoms): 9 s on 4 vCPUs (Intel Xeon).", "Our DFT code, r²SCAN single point, 2 runs (24 atoms): 12 s (36 k-points, spin-polarised) and 18 s (120 k-points) on 16 vCPUs (AMD EPYC).", "Our DFT code, r²SCAN relaxation (24 atoms, 36 k-points, 6 steps): 18 s on 16 vCPUs (AMD EPYC).", "Our DFT code, r²SCAN single point with band energies, 2 runs (24 atoms, 36 k-points): 14 s (bands at 29 k-points) and 25 s (bands at 131 k-points) on 16 vCPUs (AMD EPYC).", "Together these used 24 vCPU-minutes."]}}